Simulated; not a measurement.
{"formula": "NaGe2O2(AsO4)", "space_group": "C2/c", "property": "refractive index and optical absorption", "method": {"name": "r²SCAN by independent particles, moved to HSE06's gap, without excitons, local fields, phonons or spin–orbit coupling", "program": "dft", "known_error": "In our tests on 54 crystals with direct gaps over 1.2 eV, it missed the refractive index measured below the gap by 3% on average, while Abbe numbers were about a quarter too high, and absorption near the edge was often only half the measured."}, "notes": ["Local fields, which are strong in a molecule or a molecular ion, would lower the index most along its bonds, and can halve the birefringence.", "Coordinates of k are in the reciprocal axes of the conventional cell.", "The remaining notes are on the crystal's structure and ground state.", "The gap in r²SCAN is typically 20 to 30% too narrow, by our tests."], "structure": {"cell": {"a": 10.461, "b": 9.106, "c": 5.613, "beta": 107.13}, "sites": [["Na", "4e", 0, 0.0972, 0.25], ["Ge", "8f", 0.2222, 0.4013, 0.2178], ["As", "4e", 0, 0.7354, 0.25], ["O", "8f", 0.1016, 0.1242, 0.6625], ["O", "8f", 0.1315, 0.2453, 0.1045], ["O", "8f", 0.1826, 0.4594, 0.4886]], "relaxed_in": "r²SCAN", "starting_structure": "a calculated one from the Alexandria database"}, "values": {"refractive_index_at_long_wavelengths": 1.82, "electronic_permittivity": 3.33, "refractive_index_at_589_nm": 1.86, "refractive_index_at_589_nm_by_polarisation": {"along b": 1.8, "at 26° from a": 1.82, "at 43° from c": 1.95}, "birefringence_at_long_wavelengths": 0.131, "birefringence_at_589_nm": 0.145, "abbe_number": 35, "onset_of_direct_absorption_at_1_per_μm_eV": 4.72, "onset_above_band_gap_eV": 0.1, "onset_of_direct_absorption_at_10_per_μm_eV": 4.95, "direct_absorption_at_589_nm_per_μm": 0, "efficiency_of_an_ideal_solar_cell_0.5_μm_thick_by_direct_absorption_percent": 0.0}, "ground_state": {"method": "r²SCAN", "program": "dft", "energy_above_hull_meV_per_atom": 51, "magnetic_order": "none"}, "notes_on_the_results": {"notes": ["Every transition is moved up by 0.94 eV, which makes the least direct gap 4.63 eV, as in HSE06. That is also its band gap.", "The transition across r²SCAN's least direct gap, at the zone-boundary point k = (1, 0, 0), is forbidden or nearly so: its Kane energy 2|p|²/m is under 0.01 eV. The first transition at that point whose mean Kane energy is 1 eV or more lies 0.08 eV higher.", "Some polarisation reaches 1 per μm at 4.70 eV, and at 4.95 eV all of them do, a spread of 0.25 eV. The first polarisation lies at 33° from a and the last at 15° from c, 89° apart.", "Up to 12 eV, the mean ε₂, smoothed by 0.1 eV, has peaks of 1.5 at 5.4 eV and 4.4 at 7.6 eV.", "The onsets share the error of HSE06's gap. In our tests on crystals other than halides to which it gave 4 to 6 eV, HSE06 missed 14 measured band gaps by 0.4 eV on average, nearly always too narrow, and 28 edges of absorption by as much, either way."]}, "run_times": {"this_property": ["HSE06 single point with band energies (20 atoms, 24 k-points, bands at 5 k-points): 19 s on 16 vCPUs (Intel Xeon).", "r²SCAN single point with independent-particle optics (20 atoms, 60 k-points, 30-point k-mesh for the optics, 145 bands, k·p interpolation between the k-points): 67 s on 4 vCPUs (Intel Xeon).", "r²SCAN single point with independent-particle optics (20 atoms, 60 k-points, 1 k-point for the optics, 34 empty bands): 30 s on 4 vCPUs (Intel Xeon).", "Together these used 12 vCPU-minutes."]}}